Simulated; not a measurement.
{"formula": "Sr2Cu3ZnGe4", "space_group": "P-4m2", "property": "optical response and colour of a metal", "method": {"name": "r²SCAN", "program": "dft", "known_error": "In our tests on 21 metals, its reflectance near 633 nm missed the measured one by 4 percentage points in the median, but by 19 to 28 in copper, TiN and AuAl₂, and in an earlier test by 38 in VN."}, "notes": ["The spectrum is that of independent particles, without local fields or spin–orbit coupling. The free electrons' damping isn't calculated, but taken as 0.1 eV. The transitions between bands are smeared by 0.1 eV, and their lifetimes, which would smooth peaks and dips, are left out.", "A reflectance is a flat surface's at normal incidence, and the colour is that of its mirror reflection in daylight. They and ε are means over polarisations. The film is free-standing and has that mean ε, and the sunlight is AM1.5G. The sphere is far smaller than the wavelength, and a value for a range is a mean over photon energy. The dip is the lowest clear local minimum from 390 to 750 nm, and its place is only rough.", "r²SCAN puts the filled d bands of Cu too high, so any transitions from them begin too low, in a true metal by some tenths of an eV.", "The lowest plasmon is taken as the first energy at which ε₁ rises through zero with an ε₂ under 2, or under 5 if that zero is sharp. The strongest peak of energy loss can lie far higher. Over 8 eV ε₁ often grazes zero, so the plasmon can be many eV wide, and another zero could have counted. Its energy hasn't been tested against measurement."], "values": {"unscreened_plasma_energy_of_free_electrons_eV": 5.2, "least_unscreened_plasma_energy_over_polarisations_eV": 3.75, "polarisation_of_plasmon_and_onset": "across c", "lowest_plasmon_eV": 13.79, "interband_onset_eV": null, "reflectance_percent": {"450 nm": 38, "550 nm": 40, "633 nm": 53, "650 nm": 57}, "permittivity_at_633_nm": {"ε1": -4.7, "ε2": 6.9}, "dip_in_reflectance": {"wavelength_nm": 480, "reflectance_percent": 32}, "interband_ε2": {"0.5 eV": 66, "0.75 eV": 32, "1 eV": 22, "1.25 eV": 18, "1.5 eV": 13, "2 eV": 6.6, "3 eV": 12, "5 eV": 7.8}, "plasmonic_quality_−ε1/ε2_at_633_nm": 0.68, "colour_CIELAB": {"L*": 70, "a*": 10, "b*": 5, "C*": 11}, "sunlight_absorbed_by_an_opaque_piece_percent": 38, "daylight_through_a_10_nm_film_percent": 50, "width_of_hyperbolic_range_eV": 0.0, "absorption_of_a_small_sphere_in_water_um2_per_um3": {"400 to 700 nm": 23, "700 to 1350 nm": 6.6}, "mean_interband_ε2_from_800_to_2500_nm": 26}, "structure": {"cell": {"a": 4.243, "c": 10.413}, "sites": [["Sr", "2g", 0, 0.5, 0.2501], ["Cu", "1a", 0, 0, 0], ["Cu", "2g", 0, 0.5, 0.6278], ["Zn", "1b", 0.5, 0.5, 0], ["Ge", "1c", 0.5, 0.5, 0.5], ["Ge", "1d", 0, 0, 0.5], ["Ge", "2g", 0, 0.5, 0.8657]], "relaxed_in": "r²SCAN", "starting_structure": "a calculated one from the Alexandria database"}, "ground_state": {"method": "r²SCAN", "program": "dft", "energy_above_hull_meV_per_atom": 30, "magnetic_order": "none"}, "notes_on_the_results": {"notes": ["The free electrons' plasma energy is 5.20 eV (5.8 across c and 3.7 along c). The plasmon is given for light polarised across c, where the crystal conducts best. That polarisation's ε₁ first rises through zero at 2.47 eV, but with an ε₂ of 6.8 that is too damped to count as a plasmon. The lowest zero that is sharp, or has little loss, is the plasmon at 13.79 eV.", "Up to 8 eV, the mean ε₂ of the transitions between bands has a local peak of 12 at 3.5 eV. For light polarised across c, the ε₂ of the transitions between bands is already over 1 at 0.3 eV, the lowest energy that is looked at, so no onset is given. A clear window, in which it stays under 1 just above the plasmon, is looked for only where the plasmon lies under 5 eV.", "At 633 nm, by axis, ε is −7.0 + 7.7i across c and −0.13 + 5.4i along c. Depending on the polarisation, it reflects 63% across c and 33% along c, a contrast of 30 points.", "Between 0.5 and 5 eV, a small sphere of it in water absorbs with its most prominent peak at 2.24 eV, where its cross-section for each volume is 28 μm² per μm³ and ε is −2.8 + 7.1i for the polarisation that absorbs most. By 5 eV that cross-section has risen further, to 69. The sphere's plasmon needs ε₁ near −3.5 and a small ε₂.", "From 1.97 eV to 2.47 eV, ε₁ is negative for one polarisation and positive for another, and that is the widest of several such stretches. But to count as hyperbolic it has to be larger in size than ε₂ in both, and no such range is 0.05 eV wide. Within that stretch it comes nearest at 2.17 eV, where ε is −3.8 + 7.5i across c and 3.1 + 6.0i along c."]}, "run_times": {"this_property": ["r²SCAN single point with independent-particle optics (10 atoms, 300 k-points, 75-point k-mesh for the optics, 139 bands, k·p interpolation between the k-points): 83 s on 4 vCPUs (AMD EPYC)."]}}